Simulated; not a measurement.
{"formula": "C8H14I2N2", "space_group": "Cmce", "property": "band gap", "method": {"name": "HSE06, without phonons or spin–orbit coupling, but for the values that name the coupling", "program": "dft", "known_error": ""}, "notes": ["The change that spin–orbit coupling makes to the gap is from HSE06 made self-consistent with it."], "structure": {"cell": {"a": 9.17, "b": 11.596, "c": 11.011}, "sites": [["C", "16g", 0.1298, 0.0496, 0.0361], ["C", "16g", 0.2343, 0.1052, 0.4223], ["H", "8f", 0, 0.1683, 0.1217], ["H", "16g", 0.1661, 0.1268, 0.5009], ["H", "16g", 0.1716, 0.0441, 0.3669], ["H", "16g", 0.244, 0.1829, 0.1304], ["N", "8f", 0, 0.0934, 0.0678], ["I", "8f", 0, 0.1589, 0.7362]], "relaxed_in": "r²SCAN+rVV10", "starting_structure": "a measured one from the Crystallography Open Database"}, "values": {"band_gap_eV": 1.73, "gap_type": "direct", "valence_top_at": "Γ", "conduction_bottom_at": "Γ", "least_direct_gap_eV": 1.73, "band_gap_with_spin_orbit_eV": 1.6, "least_direct_gap_with_spin_orbit_eV": 1.6}, "ground_state": {"method": "r²SCAN+rVV10", "program": "dft", "energy_above_hull_meV_per_atom": 136, "band_gap_eV": 1.08, "band_gap_with_spin_orbit_eV": 0.97, "magnetic_order": "none"}, "run_times": {"this_property": ["HSE06 single point with band energies (52 atoms, 32 k-points, bands at 1 k-point): 32 s on 32 vCPUs (Intel Xeon).", "HSE06 single point (52 atoms, 8 k-points): 22 s on 16 vCPUs (Intel Xeon).", "HSE06+SOC single point (52 atoms, 8 k-points): 2.8 min on 16 vCPUs (Intel Xeon).", "Together these used 68 vCPU-minutes."]}}